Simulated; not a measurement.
{"formula": "Rb4Ce3SmS8", "space_group": "R-3m", "property": "band gap", "method": {"name": "HSE06, without phonons or spin–orbit coupling", "program": "our DFT code", "known_error": "We have no test on such magnets, and in our tests on 44 magnetic insulators of 3d metals HSE06 missed the measured gap by 0.7 eV on average."}, "notes": ["Whether the gap is direct is left open, since the calculated cell is nearly 4 copies of a smaller one, whose bands it folds together.", "Real 4f levels can lie within the gap, and absorb light below it.", "The remaining notes are on the crystal's structure and ground state.", "Sm is calculated as trivalent, with its 4f electrons held in the core, so their moment and levels are left out. Its PAW file is pslibrary's, regenerated with an added f projector that was set by agreement with VASP.", "r²SCAN leaves the 4f electron of trivalent Ce at the Fermi level, which can make an insulator a metal. A partly filled 4f shell has several states in r²SCAN, and a calculation can end in one that is up to 0.1 eV per atom above the lowest. Sm's empty 4f level may really lie below the conduction band, and narrow the gap.", "r²SCAN+rVV10 can choose the wrong magnetic order, or give one to a crystal that really has none."], "caution": "The crystal's structure or ground state is in some doubt; see the notes after the results.", "structure": {"cell": {"a": 8.432, "c": 22.818}, "sites": [["Rb", "3a", 0, 0, 0], ["Rb", "9e", 0.5, 0, 0], ["Ce", "9d", 0.5, 0, 0.5], ["Sm", "3b", 0, 0, 0.5], ["S", "6c", 0, 0, 0.2331], ["S", "18h", 0.1643, 0.8357, 0.5662]], "relaxed_in": "r²SCAN+rVV10", "starting_structure": "a calculated one from the Alexandria database"}, "values": {"band_gap_eV": 2.96, "gap_type": null, "least_direct_gap_eV": null}, "ground_state": {"method": "r²SCAN+rVV10", "program": "our DFT code", "energy_above_hull_meV_per_atom": 1, "band_gap_eV": 0.79, "magnetic_order_without_the_4f_moments_of_Sm": "ferrimagnetic", "kind_of_order_is_decided_in_this_method": false}, "notes_on_the_results": {"notes": ["The remaining notes are on the crystal's structure and ground state.", "The magnetic order is undecided, since the lowest states are too close to rank with confidence.", "The magnetic order is in doubt, since the runs that ranked the orders may have filled the orbitals differently."]}, "run_times": {"this_property": ["Our DFT code, HSE06 single point with band energies (16 atoms, 16 k-points, bands at 3 k-points, spin-polarised): 18 min on 16 vCPUs (Intel Xeon)."]}}